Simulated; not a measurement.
{"series": "Capture at the (+2/+1) level of Li_Ga in β-Ga₂O₃, alone and with a neighbouring defect", "what_changes": "the neighbour", "about": "These values are gathered from the members' own records, and the series may have further members that aren't given here. A pair of members is compared in the methods that have both. The methods disagree on it if two put it in opposite orders, each by more than any stated margin, and it's otherwise too close to tell if one is within that margin. Signs are counted likewise. A percentage is null where the mean size is within the margin. Agreement between methods doesn't show that they're right.", "quantities": [{"quantity": "the level above the valence band, in eV", "methods_and_checks": ["DFT, in supercells of 120 to 224 sites, with the screened hybrid HSE06, r²SCAN with 1/ε∞ of exact exchange (DD-r²SCAN), the middle-range hybrid HISS and plain r²SCAN. Each has its own band edges and its own curves, along the line between the two charges' minima. A small v is a vacancy. HSE06's levels passed their lab check, missing 55 measured ones, mostly in Si, Ge and GaN, by 0.13 eV on average (10% of the gap), while HISS's and r²SCAN's failed it. HSE06's differences within a host missed by 0.14 eV, nearly their own mean size, its only three in oxides were about 0.4 eV too shallow, and no gate oxide or silicon nitride was checked."], "members": [{"member": "Li_Ga–v_O", "note": "It lies on site 1 of Ga's 2 kinds (4 O at a mean 1.84 Å in the crystal) and site 1 of O's 3 kinds (3 Ga at a mean 1.91 Å in the crystal). Its own record has further notes. It's outside the gap in r²SCAN.", "DD-r²SCAN": 1.42, "HISS": 1.23, "r²SCAN": -0.07}, {"member": "Li_Ga–H_i", "note": "It lies on site 1 of Ga's 2 kinds (4 O at a mean 1.84 Å in the crystal). Its own record has further notes. It's outside the gap in r²SCAN. The search for starts, in HSE06 or r²SCAN, met a state well under its own lowest Li_Ga–H_i(+2), at this charge or another, in which the host had rearranged further or another defect had formed. That state wasn't taken as a start.", "r²SCAN": -0.5}, {"member": "Li_Ga–Li_Ga", "note": "It lies on site 1 of Ga's 2 kinds (4 O at a mean 1.84 Å in the crystal) and site 1 of Ga's 2 kinds (4 O at a mean 1.84 Å in the crystal). Its own record has further notes. It's outside the gap in r²SCAN.", "DD-r²SCAN": 1.64, "HISS": 1.48, "r²SCAN": 0.0}, {"member": "Li_Ga–Li_i", "note": "It lies on site 1 of Ga's 2 kinds (4 O at a mean 1.84 Å in the crystal). Its own record has further notes. It's outside the gap in r²SCAN. The search for starts, in HSE06 or r²SCAN, met a state well under its own lowest Li_Ga–Li_i(+2), at this charge or another, in which the host had rearranged further or another defect had formed. That state wasn't taken as a start.", "HISS": 1.23, "r²SCAN": -0.48}, {"member": "Be_Ga–Li_Ga", "note": "It lies on site 1 of Ga's 2 kinds (4 O at a mean 1.84 Å in the crystal) and site 1 of Ga's 2 kinds (4 O at a mean 1.84 Å in the crystal). Its own record has further notes. It's outside the gap in r²SCAN.", "HISS": 1.16, "r²SCAN": -0.36}, {"member": "C_O–Li_Ga", "note": "It lies on site 2 of Ga's 2 kinds (6 O at a mean 2.00 Å in the crystal) and site 2 of O's 3 kinds (4 Ga at a mean 2.01 Å in the crystal). +1 is never the stable charge if another defect of the same atoms counts at -1. Its own record has further notes. In C_O–Li_Ga(+2), C has left its site. In C_O–Li_Ga(+1), C has left its site.", "DD-r²SCAN": 4.32, "HISS": 4.31, "r²SCAN": 2.68}, {"member": "Cl_O–Li_Ga", "note": "It lies on site 1 of Ga's 2 kinds (4 O at a mean 1.84 Å in the crystal) and site 1 of O's 3 kinds (3 Ga at a mean 1.91 Å in the crystal). It's outside the gap in r²SCAN.", "HISS": 1.22, "r²SCAN": -0.49}, {"member": "Fe_Ga–Li_Ga", "note": "It lies on site 1 of Ga's 2 kinds (4 O at a mean 1.84 Å in the crystal) and site 2 of Ga's 2 kinds (6 O at a mean 2.00 Å in the crystal). Its own record has further notes.", "r²SCAN": 0.3}, {"member": "In_Ga–Li_Ga", "note": "It lies on site 1 of Ga's 2 kinds (4 O at a mean 1.84 Å in the crystal) and site 2 of Ga's 2 kinds (6 O at a mean 2.00 Å in the crystal). +1 is never the stable charge. Its own record has further notes. In In_Ga–Li_Ga(+2), Li has left its site. Its +2 is a form that was reached from a neighbouring charge, 0.44 eV (10% of the gap) under the search's, and other members may have such a form uncounted. The search for starts, in HSE06 or r²SCAN, met a state well under its own lowest In_Ga–Li_Ga(+2), at this charge or another, in which the host had rearranged further or another defect had formed. That state wasn't taken as a start.", "DD-r²SCAN": 1.74, "r²SCAN": 0.12}, {"member": "Li_Ga–Sn_Ga", "note": "It lies on site 1 of Ga's 2 kinds (4 O at a mean 1.84 Å in the crystal) and site 2 of Ga's 2 kinds (6 O at a mean 2.00 Å in the crystal). Its own record has further notes. It's outside the gap in r²SCAN.", "DD-r²SCAN": 1.64, "HISS": 1.48, "r²SCAN": -0.05}, {"member": "Hf_Ga–Li_Ga", "note": "It lies on site 1 of Ga's 2 kinds (4 O at a mean 1.84 Å in the crystal) and site 2 of Ga's 2 kinds (6 O at a mean 2.00 Å in the crystal). Its own record has further notes. It's outside the gap in r²SCAN.", "DD-r²SCAN": 1.47, "HISS": 1.29, "r²SCAN": -0.09}]}, {"quantity": "the mean of the two charges' relaxation energies, in eV", "methods_and_checks": ["DFT, in supercells of 120 to 224 sites, with the screened hybrid HSE06, r²SCAN with 1/ε∞ of exact exchange (DD-r²SCAN), the middle-range hybrid HISS and plain r²SCAN. Each has its own band edges and its own curves, along the line between the two charges' minima. A small v is a vacancy. These missed their lab check: 20 in HSE06, mostly in GaN, were too large by 0.17 eV on average (53% of their mean), as an offset and not a factor, though changes within a host were good to 28%."], "members": [{"member": "Li_Ga–v_O", "note": "It lies on site 1 of Ga's 2 kinds (4 O at a mean 1.84 Å in the crystal) and site 1 of O's 3 kinds (3 Ga at a mean 1.91 Å in the crystal). Its own record has further notes. HSE06's and r²SCAN's rest on an extended curve.", "DD-r²SCAN": 1.38, "HISS": 1.45}, {"member": "Li_Ga–H_i", "note": "It lies on site 1 of Ga's 2 kinds (4 O at a mean 1.84 Å in the crystal). Its own record has further notes. HSE06's rests on an extended curve."}, {"member": "Li_Ga–Li_Ga", "note": "It lies on site 1 of Ga's 2 kinds (4 O at a mean 1.84 Å in the crystal) and site 1 of Ga's 2 kinds (4 O at a mean 1.84 Å in the crystal). Its own record has further notes. HSE06's and r²SCAN's rest on an extended curve.", "DD-r²SCAN": 1.45, "HISS": 1.52, "r²SCAN": 0.73}, {"member": "Li_Ga–Li_i", "note": "It lies on site 1 of Ga's 2 kinds (4 O at a mean 1.84 Å in the crystal). Its own record has further notes. HSE06's and HISS's rest on an extended curve.", "HISS": 3.32}, {"member": "Be_Ga–Li_Ga", "note": "It lies on site 1 of Ga's 2 kinds (4 O at a mean 1.84 Å in the crystal) and site 1 of Ga's 2 kinds (4 O at a mean 1.84 Å in the crystal). Its own record has further notes. HSE06's, DD-r²SCAN's and r²SCAN's rest on an extended curve.", "DD-r²SCAN": 1.74, "HISS": 1.84}, {"member": "C_O–Li_Ga", "note": "It lies on site 2 of Ga's 2 kinds (6 O at a mean 2.00 Å in the crystal) and site 2 of O's 3 kinds (4 Ga at a mean 2.01 Å in the crystal). +1 is never the stable charge if another defect of the same atoms counts at -1. Its own record has further notes. In C_O–Li_Ga(+2), C has left its site. In C_O–Li_Ga(+1), C has left its site. HSE06's, DD-r²SCAN's, HISS's and r²SCAN's rest on an extended curve.", "DD-r²SCAN": 1.69, "HISS": 1.72, "r²SCAN": 1.46}, {"member": "Cl_O–Li_Ga", "note": "It lies on site 1 of Ga's 2 kinds (4 O at a mean 1.84 Å in the crystal) and site 1 of O's 3 kinds (3 Ga at a mean 1.91 Å in the crystal). HSE06's, DD-r²SCAN's and HISS's rest on an extended curve."}, {"member": "Fe_Ga–Li_Ga", "note": "It lies on site 1 of Ga's 2 kinds (4 O at a mean 1.84 Å in the crystal) and site 2 of Ga's 2 kinds (6 O at a mean 2.00 Å in the crystal). Its own record has further notes. r²SCAN's rests on an extended curve.", "HISS": 1.24, "r²SCAN": 0.92}, {"member": "In_Ga–Li_Ga", "note": "It lies on site 1 of Ga's 2 kinds (4 O at a mean 1.84 Å in the crystal) and site 2 of Ga's 2 kinds (6 O at a mean 2.00 Å in the crystal). +1 is never the stable charge. Its own record has further notes. In In_Ga–Li_Ga(+2), Li has left its site. Its +2 is a form that was reached from a neighbouring charge, 0.44 eV (10% of the gap) under the search's, and other members may have such a form uncounted. HSE06's and r²SCAN's rest on an extended curve.", "DD-r²SCAN": 1.47, "HISS": 1.5}, {"member": "Li_Ga–Sn_Ga", "note": "It lies on site 1 of Ga's 2 kinds (4 O at a mean 1.84 Å in the crystal) and site 2 of Ga's 2 kinds (6 O at a mean 2.00 Å in the crystal). Its own record has further notes. r²SCAN's rests on an extended curve.", "DD-r²SCAN": 1.35, "HISS": 1.44}, {"member": "Hf_Ga–Li_Ga", "note": "It lies on site 1 of Ga's 2 kinds (4 O at a mean 1.84 Å in the crystal) and site 2 of Ga's 2 kinds (6 O at a mean 2.00 Å in the crystal). Its own record has further notes. HSE06's and r²SCAN's rest on an extended curve.", "DD-r²SCAN": 1.36, "HISS": 1.43, "r²SCAN": 0.67}]}, {"quantity": "the classical barrier to capturing an electron, in eV, where the level is in the gap and the curves give one under 2.5", "methods_and_checks": ["DFT, in supercells of 120 to 224 sites, with the screened hybrid HSE06, r²SCAN with 1/ε∞ of exact exchange (DD-r²SCAN), the middle-range hybrid HISS and plain r²SCAN. Each has its own band edges and its own curves, along the line between the two charges' minima. A small v is a vacancy. These missed their lab check: half of 16 in HSE06 were 0.12 to 2.3 eV where the measured activation energy is under 0.09, so a high one doesn't show that the real capture is slow."], "members": [{"member": "Li_Ga–v_O", "note": "It lies on site 1 of Ga's 2 kinds (4 O at a mean 1.84 Å in the crystal) and site 1 of O's 3 kinds (3 Ga at a mean 1.91 Å in the crystal). Its own record has further notes. HSE06's is 1.0 to 2.0, by where the extension begins. DD-r²SCAN's and HISS's rest on an extended curve. In HSE06 the range of the electron's barrier includes an extension from a point at which two orbitals seem to mix, which tends to be too high."}, {"member": "Li_Ga–H_i", "note": "It lies on site 1 of Ga's 2 kinds (4 O at a mean 1.84 Å in the crystal). Its own record has further notes. HSE06's rests on an extended curve."}, {"member": "Li_Ga–Li_Ga", "note": "It lies on site 1 of Ga's 2 kinds (4 O at a mean 1.84 Å in the crystal) and site 1 of Ga's 2 kinds (4 O at a mean 1.84 Å in the crystal). Its own record has further notes. HSE06's, DD-r²SCAN's and HISS's rest on an extended curve."}, {"member": "Li_Ga–Li_i", "note": "It lies on site 1 of Ga's 2 kinds (4 O at a mean 1.84 Å in the crystal). Its own record has further notes. HSE06's and HISS's rest on an extended curve.", "HISS": 0.03}, {"member": "Be_Ga–Li_Ga", "note": "It lies on site 1 of Ga's 2 kinds (4 O at a mean 1.84 Å in the crystal) and site 1 of Ga's 2 kinds (4 O at a mean 1.84 Å in the crystal). Its own record has further notes. HSE06's, DD-r²SCAN's and HISS's rest on an extended curve."}, {"member": "C_O–Li_Ga", "note": "It lies on site 2 of Ga's 2 kinds (6 O at a mean 2.00 Å in the crystal) and site 2 of O's 3 kinds (4 Ga at a mean 2.01 Å in the crystal). +1 is never the stable charge if another defect of the same atoms counts at -1. Its own record has further notes. In C_O–Li_Ga(+2), C has left its site. In C_O–Li_Ga(+1), C has left its site. HSE06's, DD-r²SCAN's, HISS's and r²SCAN's rest on an extended curve.", "DD-r²SCAN": 0.03, "HISS": 0.06}, {"member": "Cl_O–Li_Ga", "note": "It lies on site 1 of Ga's 2 kinds (4 O at a mean 1.84 Å in the crystal) and site 1 of O's 3 kinds (3 Ga at a mean 1.91 Å in the crystal). HSE06's, DD-r²SCAN's and HISS's rest on an extended curve.", "DD-r²SCAN": 0.0, "HISS": 0.03}, {"member": "Fe_Ga–Li_Ga", "note": "It lies on site 1 of Ga's 2 kinds (4 O at a mean 1.84 Å in the crystal) and site 2 of Ga's 2 kinds (6 O at a mean 2.00 Å in the crystal). Its own record has further notes. HSE06's, HISS's and r²SCAN's rest on an extended curve."}, {"member": "In_Ga–Li_Ga", "note": "It lies on site 1 of Ga's 2 kinds (4 O at a mean 1.84 Å in the crystal) and site 2 of Ga's 2 kinds (6 O at a mean 2.00 Å in the crystal). +1 is never the stable charge. Its own record has further notes. In In_Ga–Li_Ga(+2), Li has left its site. Its +2 is a form that was reached from a neighbouring charge, 0.44 eV (10% of the gap) under the search's, and other members may have such a form uncounted. HSE06's is not found, as the level stops moving. DD-r²SCAN's and HISS's rest on an extended curve. In HSE06 the carrier moves to other atoms on the way to the conduction band, and the curves follow it."}, {"member": "Li_Ga–Sn_Ga", "note": "It lies on site 1 of Ga's 2 kinds (4 O at a mean 1.84 Å in the crystal) and site 2 of Ga's 2 kinds (6 O at a mean 2.00 Å in the crystal). Its own record has further notes. HSE06's is not found, as the level stops moving. DD-r²SCAN's and HISS's rest on an extended curve. In HSE06 the carrier moves to other atoms on the way to the conduction band, and the curves follow it."}, {"member": "Hf_Ga–Li_Ga", "note": "It lies on site 1 of Ga's 2 kinds (4 O at a mean 1.84 Å in the crystal) and site 2 of Ga's 2 kinds (6 O at a mean 2.00 Å in the crystal). Its own record has further notes. HSE06's is not found, as the level stops moving. DD-r²SCAN's and HISS's rest on an extended curve. In HSE06 the carrier moves to other atoms on the way to the conduction band, and the curves follow it."}]}, {"quantity": "the classical barrier to capturing a hole, in eV, where the level is in the gap and the curves give one under 2.5", "methods_and_checks": ["DFT, in supercells of 120 to 224 sites, with the screened hybrid HSE06, r²SCAN with 1/ε∞ of exact exchange (DD-r²SCAN), the middle-range hybrid HISS and plain r²SCAN. Each has its own band edges and its own curves, along the line between the two charges' minima. A small v is a vacancy. These missed their lab check: half of 16 in HSE06 were 0.12 to 2.3 eV where the measured activation energy is under 0.09, so a high one doesn't show that the real capture is slow."], "members": [{"member": "Li_Ga–v_O", "note": "It lies on site 1 of Ga's 2 kinds (4 O at a mean 1.84 Å in the crystal) and site 1 of O's 3 kinds (3 Ga at a mean 1.91 Å in the crystal). Its own record has further notes. HSE06's and DD-r²SCAN's rest on an extended curve.", "DD-r²SCAN": 0.0, "HISS": 0.0}, {"member": "Li_Ga–H_i", "note": "It lies on site 1 of Ga's 2 kinds (4 O at a mean 1.84 Å in the crystal). Its own record has further notes. HSE06's rests on an extended curve."}, {"member": "Li_Ga–Li_Ga", "note": "It lies on site 1 of Ga's 2 kinds (4 O at a mean 1.84 Å in the crystal) and site 1 of Ga's 2 kinds (4 O at a mean 1.84 Å in the crystal). Its own record has further notes. HSE06's and DD-r²SCAN's rest on an extended curve.", "DD-r²SCAN": 0.01, "HISS": 0.0}, {"member": "Li_Ga–Li_i", "note": "It lies on site 1 of Ga's 2 kinds (4 O at a mean 1.84 Å in the crystal). Its own record has further notes. HSE06's and HISS's rest on an extended curve."}, {"member": "Be_Ga–Li_Ga", "note": "It lies on site 1 of Ga's 2 kinds (4 O at a mean 1.84 Å in the crystal) and site 1 of Ga's 2 kinds (4 O at a mean 1.84 Å in the crystal). Its own record has further notes. DD-r²SCAN's rests on an extended curve.", "DD-r²SCAN": 0.02, "HISS": 0.07}, {"member": "C_O–Li_Ga", "note": "It lies on site 2 of Ga's 2 kinds (6 O at a mean 2.00 Å in the crystal) and site 2 of O's 3 kinds (4 Ga at a mean 2.01 Å in the crystal). +1 is never the stable charge if another defect of the same atoms counts at -1. Its own record has further notes. In C_O–Li_Ga(+2), C has left its site. In C_O–Li_Ga(+1), C has left its site."}, {"member": "Cl_O–Li_Ga", "note": "It lies on site 1 of Ga's 2 kinds (4 O at a mean 1.84 Å in the crystal) and site 1 of O's 3 kinds (3 Ga at a mean 1.91 Å in the crystal). HSE06's, DD-r²SCAN's and HISS's rest on an extended curve."}, {"member": "Fe_Ga–Li_Ga", "note": "It lies on site 1 of Ga's 2 kinds (4 O at a mean 1.84 Å in the crystal) and site 2 of Ga's 2 kinds (6 O at a mean 2.00 Å in the crystal). Its own record has further notes. HISS's rests on an extended curve.", "DD-r²SCAN": 0.03, "HISS": 0.06}, {"member": "In_Ga–Li_Ga", "note": "It lies on site 1 of Ga's 2 kinds (4 O at a mean 1.84 Å in the crystal) and site 2 of Ga's 2 kinds (6 O at a mean 2.00 Å in the crystal). +1 is never the stable charge. Its own record has further notes. In In_Ga–Li_Ga(+2), Li has left its site. Its +2 is a form that was reached from a neighbouring charge, 0.44 eV (10% of the gap) under the search's, and other members may have such a form uncounted.", "DD-r²SCAN": 0.0, "HISS": 0.02}, {"member": "Li_Ga–Sn_Ga", "note": "It lies on site 1 of Ga's 2 kinds (4 O at a mean 1.84 Å in the crystal) and site 2 of Ga's 2 kinds (6 O at a mean 2.00 Å in the crystal). Its own record has further notes. DD-r²SCAN's rests on an extended curve.", "DD-r²SCAN": 0.01, "HISS": 0.0}, {"member": "Hf_Ga–Li_Ga", "note": "It lies on site 1 of Ga's 2 kinds (4 O at a mean 1.84 Å in the crystal) and site 2 of Ga's 2 kinds (6 O at a mean 2.00 Å in the crystal). Its own record has further notes. HSE06's and DD-r²SCAN's rest on an extended curve.", "DD-r²SCAN": 0.01, "HISS": 0.0}]}]}